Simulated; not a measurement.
{"formula": "VCo2Ni", "space_group": "R-3m", "property": "surface energy and work function", "of": {"face": "(1 0 -1 1)", "termination": "half a plane of Ni, with 2 Co at 0.92 Å beneath it as cut"}, "method": {"name": "r²SCAN on a slab", "program": "dft", "known_error": "In our r²SCAN tests on four faces of Fe and Ni, work functions were 0.25 to 1.0 eV too low, and Fe's mean surface energy matched measurement; other magnets' are untested."}, "notes": ["The slab was started in the crystal's magnetic order, and no other was tried at the face.", "The surface stress is rough: in our test on one face of a metal, it went from 0.8 to 1.9 N/m with the mesh and the thickness.", "The moments are sizes, for each element's outermost atoms, however deep those lie. Each is within a sphere whose radius is about 0.4 of its atom's shortest bond, so a change in that bond at the face changes the value by that alone.", "The cut leaves half of one plane on each side, and a face that ends in a whole plane can have very different values.", "The cut breaks 19.3 Co–Co (2.43 to 2.47 Å), 12.9 Co–Ni (2.47 Å), 12.9 V–Co (2.49 Å), 12.9 V–Ni (2.49 to 2.58 Å) and 6.4 Ni–Ni (2.49 Å) bonds per nm², for the two new faces together.", "The slab is bare and stoichiometric. A learned potential (PET-OMat) chose its cut and starting positions, from which r²SCAN relaxed it. A reconstruction may have been missed, and no other thickness was tried.", "The remaining notes are on the crystal's structure and ground state.", "r²SCAN puts the magnetic metals Cr, Fe and Co too low in energy beside many of their compounds, so one that has been made can seem unstable, most of all where that element is among its competing phases.", "r²SCAN can give a metal moments that are too large, or that the real one lacks, and can choose the wrong order."], "structure": {"cell": {"a": 4.981, "c": 18.209}, "sites": [["V", "3a", 0, 0, 0], ["V", "6c", 0, 0, 0.2159], ["Co", "18h", 0.1628, 0.8372, 0.5559], ["Ni", "9e", 0.5, 0, 0]], "relaxed_in": "r²SCAN", "starting_structure": "a calculated one from the Materials Project", "slab": {"atoms": 72, "thickness_A": 12.6, "surface_cell": {"a": 4.98, "b": 12.48, "gamma": 90.0}}}, "values": {"surface_energy_J_per_m2": 2.76, "work_function_eV": 4.7, "tensile_surface_stress_averaged_over_directions_N_per_m": 1.6, "outer_atoms_move_out_from_slab_middle_A": {"Ni": -0.1}, "moment_within_spheres_of_topmost_atoms_μB": {"Co": 1.68, "V": 1.49}, "their_moment_within_spheres_in_the_crystal_μB": {"Co": 1.13, "V": 0.94}}, "ground_state": {"method": "r²SCAN", "program": "dft", "energy_above_hull_meV_per_atom": 14, "magnetic_order": "ferrimagnetic"}, "notes_on_the_results": {"notes": ["Another cut of this face gives 2.77 J/m², as the mean of its two sides."]}, "run_times": {"this_property": ["The learned potential PET-OMat, first guess at the structure, which DFT may not use (12 atoms): 12 s on 4 vCPUs (AMD EPYC).", "The learned potential PET-OMat, screening and relaxations of candidate slabs, 3 runs (at most 96 atoms): from 65 s (1 face) to 2.0 min (12 faces) on 16 vCPUs (AMD EPYC), summing to 4.3 min.", "r²SCAN relaxation in a fixed cell (24 atoms, 64 k-points, spin-polarised, cell with vacuum, 5 steps): 2.6 min on 4 vCPUs (Intel Xeon Platinum 8488C).", "r²SCAN relaxation in a fixed cell, 2 runs (36 atoms, spin-polarised, cell with vacuum): 2.4 min (48 k-points, 5 steps) and 3.6 min (64 k-points, 6 steps) on 16 vCPUs (AMD EPYC).", "r²SCAN single point, 4 runs (spin-polarised): from 57 s (24 atoms, 121 k-points, cell with vacuum) to 3.9 min (36 atoms, 99 k-points, cell with vacuum) on 16 vCPUs, summing to 8.9 min.", "r²SCAN single point (12 atoms, 11×11×11 k-mesh, spin-polarised): 61 s on 4 vCPUs (Intel Xeon Platinum 8488C).", "r²SCAN single point (36 atoms, 121 k-points, spin-polarised, cell with vacuum): 8 s on one H100 GPU.", "r²SCAN relaxation in a fixed cell (72 atoms, 24 k-points, spin-polarised, cell with vacuum, 6 steps): 3.5 min on 16 vCPUs (AMD EPYC).", "r²SCAN single point, 2 runs (spin-polarised): 3.7 min (72 atoms, 55 k-points, cell with vacuum) and 4.2 min (24 atoms, 880 k-points) on 16 vCPUs (AMD EPYC).", "Together these used 8.4 vCPU-hours and 8 s of an H100.", "These runs were for 4 cuts of its faces together."]}}